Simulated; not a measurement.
{"formula": "BaCoSn", "space_group": "P4/nmm", "property": "electric field gradients and quadrupole couplings", "method": {"name": "r²SCAN+rVV10", "program": "dft", "known_error": "In our tests on 74 crystals, none a known magnet or with a U, 83 quadrupole couplings lay typically 10% from the measured ones, but small ones can be far off, and in four salts with nearly degenerate d orbitals Fe's Mössbauer splittings were mostly 1.6 to 3 times too large."}, "notes": ["The gradients are for atoms at rest. Vzz is the tensor's principal value of largest size. A coupling is the size of eQVzz/h, for the isotope's tabulated quadrupole moment Q (Stone, IAEA, INDC(NDS)-0833, 2021).", "Spin–orbit coupling is left out, which can move the gradients at and beside Sn. In our tests it moved some heavy elements' by next to nothing, and Bi's in Bi₂Se₃ by over half.", "The gradients are those of the magnetic state, whose order, uneven filling of the orbitals or slight distortion can give a site a gradient or an asymmetry that the structure's symmetry forbids. Where it makes a site's atoms differ, the largest is given. An NQR line leaves out the hyperfine field of that order, which would split it.", "The remaining notes are on the crystal's structure and ground state.", "r²SCAN+rVV10 can give a metal moments that are too large, or that the real one lacks, and can choose the wrong order."], "caution": "Some of these results are doubtful; see the notes after them.", "values": {"sites": {"Ba": {"Vzz_1e21_V_per_m2": 0.67, "asymmetry": 0.04, "isotope": "137Ba", "quadrupole_coupling_size_MHz": 3.85, "highest_NQR_line_MHz": 1.92}, "Co": {"Vzz_1e21_V_per_m2": 1.66, "asymmetry": 0.07, "Vzz_axis": "at 42° to its shortest bond (to Sn)", "isotope": "59Co", "quadrupole_coupling_size_MHz": 16.9, "highest_NQR_line_MHz": 3.62}, "Sn": {"Vzz_1e21_V_per_m2": 2.58, "asymmetry": 0.59}}}, "structure": {"origin_choice": 2, "cell": {"a": 4.726, "c": 7.525}, "sites": [["Ba", "2c", 0.25, 0.25, 0.3215], ["Co", "2a", 0.75, 0.25, 0], ["Sn", "2c", 0.25, 0.25, 0.8357]], "relaxed_in": "r²SCAN+rVV10", "starting_structure": "a guess, made by putting other elements into a known structure and scaling its cell"}, "ground_state": {"method": "r²SCAN+rVV10", "program": "dft", "energy_above_hull_meV_per_atom": 304, "magnetic_order": "antiferromagnetic"}, "notes_on_the_results": {"notes": ["By Löwdin's projections, Co's d orbitals hold 7.73 electrons, and dxy + dx²−y² − (dxz + dyz)/2 − dz² is +0.02, with z along the axis of Vzz. These counts move charge from anions to cations, so they compare only between sites with like neighbours, and to about 0.03 electron. A positive imbalance makes Vzz more positive, but uneven p orbitals, which aren't counted, often outweigh it.", "At Ba and Sn, a coarser mesh of k-points may change the gradient by up to a quarter, or by 0.04 × 10²¹ V/m² where it is small.", "The remaining notes are on the crystal's structure and ground state.", "The crystal's relaxation moved far from the starting structure.", "The crystal's strongest bonds, judged by their lengths, formed layers before its relaxation, and now form a three-dimensional network.", "In its magnetic order, a distortion strains the crystal by up to 0.5% and shifts atoms by up to 0.09 Å, which is averaged out in the structure that is given."]}, "run_times": {"this_property": ["r²SCAN+rVV10 single point with electric field gradients, 2 runs (12 atoms, spin-polarised): 97 s (256 k-points) and 3.1 min (588 k-points) on 16 vCPUs (AMD EPYC).", "r²SCAN+rVV10 single point (12 atoms, 256 k-points, spin-polarised): 85 s on 16 vCPUs (AMD EPYC).", "Together these used 98 vCPU-minutes."]}}